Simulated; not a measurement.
{"formula": "ErCuGe", "space_group": "P6_3mc", "property": "Bader charges", "method": {"name": "r²SCAN, with Bader's analysis of the density", "program": "our DFT code", "known_error": "In our tests on ten compounds of lanthanides with 4f in the core, our DFT code's charge on the lanthanide was 0.03 to 0.08 e higher than VASP's, and no other element's differed by more."}, "notes": ["A Bader charge is not an oxidation state: in a salt it's usually smaller, and in an alloy it also counts how the atoms share the space.", "Our own script averages the atoms' charges, and gives any maximum of the density on a bond between two like atoms of a non-metal or metalloid to those atoms.", "Electrons between the atoms, as in an electride, count as an atom's unless the density has a maximum there.", "The remaining notes are on the crystal's structure and ground state.", "Er is calculated as trivalent, with its 4f electrons held in the core, so their moment and levels are left out. Its PAW file is pslibrary's, regenerated with an added f projector that was set by agreement with VASP."], "caution": "The crystal's structure or ground state is in some doubt; see the notes after the results.", "values": {"mean_charges_e": {"Er": 1.61, "Cu": -0.48, "Ge": -1.12}, "mean_basin_volumes_Å3": {"Er": 15.5, "Cu": 16.2, "Ge": 22.8}}, "structure": {"cell": {"a": 4.21, "c": 7.103}, "sites": [["Er", "2a", 0, 0, 0], ["Cu", "2b", "1/3", "2/3", 0.2109], ["Ge", "2b", "1/3", "2/3", 0.7762]], "relaxed_in": "r²SCAN", "starting_structure": "a calculated one from the Materials Project"}, "ground_state": {"method": "r²SCAN", "program": "our DFT code", "energy_above_hull_meV_per_atom": 0, "magnetic_order_without_4f_moments": "none"}, "notes_on_the_results": {"notes": ["The remaining notes are on the crystal's structure and ground state.", "Only estimates put some other structures of this formula higher, so one may still be lower. They rest partly on a stored DFT result in VASP's r²SCAN, shifted by a fit to the scale of our DFT code's r²SCAN, and partly on structures that a learned potential relaxed, and DFT didn't."]}, "run_times": {"this_property": ["Our DFT code, r²SCAN single point with Bader charges (6 atoms, 1,008 k-points): 31 s on 4 vCPUs (AMD EPYC)."]}}